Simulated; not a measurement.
{"formula": "Ca2LaMn2O7", "space_group": "Cmcm", "property": "altermagnetism and spin splitting", "method": {"name": "r²SCAN+U (U = 1.7 eV on Mn)", "program": "dft", "known_error": "Its classing of a given order agreed with a second analysis for all 137 antiferromagnets in our tests, so it is as sure as the calculated order and structure."}, "notes": ["These values belong to the calculated collinear order, which may well not be the real one, and another order would have others.", "The remaining notes are on the crystal's structure and ground state.", "r²SCAN+U can choose the wrong magnetic order, or give one to a crystal that really has none."], "caution": "The crystal's structure or ground state is in some doubt; see the notes after the results.", "structure": {"cell": {"a": 19.097, "b": 5.507, "c": 5.416}, "sites": [["Ca", "8g", 0.1854, 0.2336, 0.25], ["La", "4c", 0, 0.2528, 0.25], ["Mn", "8g", 0.1029, 0.7491, 0.25], ["O", "4c", 0, 0.6973, 0.25], ["O", "8e", 0.0875, 0, 0], ["O", "8e", 0.3914, 0, 0], ["O", "8g", 0.199, 0.8043, 0.25]], "relaxed_in": "r²SCAN+U (U = 1.7 eV on Mn)", "starting_structure": "a calculated one from the Open Quantum Materials Database"}, "values": {"is_altermagnet": false, "largest_spin_moment_within_a_sphere_μB": 2.99, "best_other_order_less_best_altermagnet_meV_per_magnetic_atom": -309}, "ground_state": {"method": "r²SCAN+U", "program": "dft", "energy_above_hull_meV_per_atom": 3, "magnetic_order": "antiferromagnetic", "kind_of_order_is_decided_in_this_method": false}, "notes_on_the_results": {"notes": ["In the calculated order, spins are parallel out to 3.86 Å, and opposed in all of the Mn–Mn pairs at 3.93 Å and in none at 5.42 Å. The real crystal's pattern can be another.", "It isn't an altermagnet, since an inversion takes one spin's atoms to the other's, which makes the two spins' bands the same at every k-point. Of the orders that were searched, the best altermagnet lies 309 meV per Mn higher. That compares the best order of each sort on the structure and k-points of the search's rougher runs, and so leaves out what each gains by relaxing.", "The remaining notes are on the crystal's structure and ground state.", "The magnetic order is undecided, since the lowest states are too close to rank with confidence.", "The crystal comes out as a metal with its U, which suits insulators: a U favours moments, and an order of charges or orbitals that would open a gap can be missed."]}}